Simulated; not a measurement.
{"formula": "GaAlAs2", "space_group": "I-42d", "property": "point defect", "of": {"defect": "interstitial H"}, "method": {"name": "r²SCAN supercell at one k-point, searched from several starting structures in PBEsol, corrected for its size, and set against HSE06's band edges", "program": "VASP 6.6.1, with our DFT code for the band edges and the permittivity, and pydefect 0.10.1 for the correction", "known_error": "Hydrogen's levels were 0.07 eV from measured ones on average in eight semiconductors; formation energies were 0.5 eV off for Schottky and Frenkel pairs, nearly all in halides, and a like calculation of neutral oxygen vacancies was 0.8 eV off."}, "notes": ["Charges from +1 to −1 were calculated, in a supercell of 48 atoms whose images lie 10.6 Å apart. There, at one mean-value k-point, away from Γ, VASP relaxed ten defect structures with PBEsol, and then, with r²SCAN, the best at each charge that the defect held. A relaxation stops, often at its first step in the second functional, once it is predicted to gain under 4 meV more in the first or 8 meV in the second, and that gain is counted. One that runs out of steps may have up to 50 meV left. The size correction (after Kumagai and Oba) uses a static permittivity of 11.7.", "H₂ is taken as no richer than at 1000 K and 1 bar, and all else is at 0 K.", "Only its likeliest places were calculated, so a lower one may have been missed. Only the nearest neighbours are listed, so longer bonds may be left out.", "The remaining notes are on the crystal's structure and ground state.", "The gap in r²SCAN is typically 20 to 30% too narrow, by our tests."], "caution": "Some of these results are doubtful; see the notes after them.", "structure": {"cell": {"a": 5.672, "c": 11.349}, "sites": [["Ga", "4a", 0, 0, 0], ["Al", "4b", 0, 0, 0.5], ["As", "8d", 0.2501, 0.25, 0.125]], "relaxed_in": "r²SCAN", "starting_structure": "a calculated one from the Alexandria database"}, "values": {"host_band_gap_eV": 2.08, "stable_charges": [1, -1], "transition_levels": [{"charges": "+1/-1", "above_valence_band_eV": 0.8, "below_conduction_band_eV": 1.28}], "formation_energy_with_fermi_level_at_valence_band_top_eV": {"+1": 1.35, "-1": 2.95}, "formation_energy_with_fermi_level_in_mid_gap_eV": 1.91, "growth_for_these_energies": {"favours_the_defect": "most", "chemical_potentials_from_elements_at_0_K_eV": {"H": -0.71}, "in_equilibrium_with": ["H₂ gas at 1000 K and 1 bar"]}}, "ground_state": {"method": "r²SCAN", "program": "our DFT code", "energy_above_hull_meV_per_atom": 4, "magnetic_order": "none"}, "notes_on_the_results": {"notes": ["Aligned by the mean electrostatic potential, HSE06's valence-band top lies 0.20 eV below r²SCAN's, and its conduction-band bottom 0.09 eV above r²SCAN's, whose gap is 1.79 eV with the supercell's settings. Unless it is said below, a deep level stays put while those edges move, so its depth changes by that edge's shift.", "The level (+1/−1) takes more than one electron at once (negative U), and there the charge 0 lies 0.46 eV higher with its hole self-trapped (and its self-interaction taken out).", "At a charge of +1, it has 1 As at 1.51 Å and 1 Al at 1.82 Å. At a charge of −1, it has 2 Al at 1.80 to 1.84 Å.", "The following capture's numbers are only for information, and aren't settled, since one of its two states is never stable. At a charge of 0 the defect can capture an electron from the conduction-band bottom, which frees 1.74 eV. The atoms then move, by 3.2 amu^½ Å in mass-weighted distance, and give 0.69 eV to phonons, so the emission peaks at 1.04 eV. Of that relaxation, 0.06 eV is the correction for the cell's size, mostly for the ions' polarisation beyond it. The motion and its forces are only those within the cell. By the forces that set off that motion, the phonons' mean energy is 65 meV, and so the Huang–Rhys factor is 11. That makes the band 0.50 eV wide at half its height in the cold, and 0.54 eV at 300 K. The two states' parabolas cross 0.39 eV up, which is the classical barrier to capture without light. Any error in HSE06's gap passes into these energies. This capture is at the level (0/−1), 0.34 eV above the valence-band top and 1.74 eV below the conduction-band bottom. That isn't among the levels above, since the state at a charge of 0 misses being stable by 0.46 eV where it comes nearest. In that state the hole traps itself. 26% of its orbital is on one H, with 23% on one As nearby. The H's 2 bonds to Al, of 1.80 to 1.84 Å, lengthen by between 0.14 and 0.19 Å. The angle between those two bonds opens from 123° to 142°.", "With the Fermi level at the valence-band top, the formation energy is 2.61 eV at a charge of 0. By these runs that charge is never stable.", "Another form of this crystal is 1 meV per atom lower, so this one may be unstable to a distortion that this supercell can't hold."]}, "run_times": {"this_property": ["Our DFT code, r²SCAN single point (8 atoms, 75 k-points): 6 s on 4 vCPUs (AMD EPYC).", "Our DFT code, HSE06 single point with band energies (8 atoms, 75 k-points, bands at 3 k-points): 44 s on 16 vCPUs (AMD EPYC).", "Our DFT code, r²SCAN single point with band energies (8 atoms, 5×5×5 k-mesh, bands at 4 k-points): 7 s on 4 vCPUs (AMD EPYC).", "Our DFT code, r²SCAN DFPT Γ-point phonons, permittivity and Born charges with their ground state (8 atoms, 75 k-points, 7×7×7 k-mesh for the density and further k-points of its own for the field's response): 45 s on 16 vCPUs (AMD EPYC).", "pydefect, finite-size charge corrections, 18 runs: 2 to 3 s each on 4 vCPUs (AMD EPYC), summing to 45 s.", "Its runs, timed or not, include those on the perfect crystal, and any on an element, but not those behind its hull of competing phases."]}}